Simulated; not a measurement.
{"formula": "NaNbSeS", "space_group": "P6_3mc", "property": "lattice thermal conductivity", "of": {"temperature_K": 300}, "method": {"name": "the phonons' Boltzmann equation with three-phonon, four-phonon and isotope scattering, and wave-like tunnelling between branches, on forces from r²SCAN", "program": "The DFT code, phono3py 4.13 and FourPhonon 1.3, with our own scripts for the force constants", "known_error": "In our test of r²SCAN near 300 K on 44 crystals that are bonded in three dimensions, it lay typically 13% above single crystals' measured values and 50% above polycrystals', and one in ten was off by a factor of 2."}, "notes": ["Se and S are ordered here on sites with like surroundings, over which a real sample may mix them at random. The conductivity is the ordered model's. Scattering by disorder is left out, so the disordered alloy's may be several times lower, above all where it mixes unlike masses.", "The conductivity is a mean over directions, for the perfect lattice as it is at 0 K, whether or not that survives to this temperature.", "The force constants were fitted to the forces in 108 randomly displaced supercells, with Born charges found by perturbation theory with r²SCAN.", "The strongest bonds set the cubic forces' share, which says little of a loosely held atom.", "The carriers' medians are weighted by the heat that each mode carries, and that of the free path needn't be the product of the other two. These medians follow whichever modes still carry the heat, so more scattering can raise them.", "The carriers' speed along a direction is only its part that way, and the figures that name no direction are of the mean.", "Branches are counted from the lowest at each wavevector.", "The phonons' mesh has 1,445 wavevectors, and a listed mode's share of the heat is that of all its equivalent wavevectors together. The modes nearest Γ also stand for the longer waves that the mesh misses, so their shares, and those of the lowest frequencies, depend on the mesh.", "Tunnelling between branches is in the conductivity, and is left out of the shares of the heat and of the medians.", "The grains' walls are taken to scatter every phonon. The values by axis within one grain include tunnelling.", "Wavevectors q are in the reciprocal axes of the conventional cell."], "caution": "Some of these results are doubtful; see the notes after them.", "structure": {"cell": {"a": 3.488, "c": 14.518}, "sites": [["Na", "2a", 0, 0, 0], ["Nb", "2a", 0, 0, 0.2387], ["Se", "2b", "1/3", "2/3", 0.3537], ["S", "2b", "1/3", "2/3", 0.1336]], "relaxed_in": "r²SCAN", "starting_structure": "a calculated one from the Open Quantum Materials Database"}, "values": {"conductivity_W_per_m_K": 10, "conductivity_by_axis_W_per_m_K": {"a": 14, "b": 14, "c": 3.2}, "isotopically_pure_conductivity_W_per_m_K": 11, "conductivity_in_100_nm_grains_W_per_m_K": 6.8, "conductivity_by_axis_within_one_100_nm_grain_W_per_m_K": {"a": 9.1, "b": 9.1, "c": 2.2}, "frequency_below_which_heat_is_carried_in_100_nm_grains_cm-1": {"50%": 104, "90%": 167}, "percent_of_heat_by_the_lowest_three_branches_in_100_nm_grains": 48, "lattice_thermal_diffusivity_mm2_per_s": 5.2, "isochoric_heat_capacity_MJ_per_m3_K": 1.97, "heat_carriers": {"median_free_path_nm": 31, "median_speed_km_per_s": 2.7, "median_lifetime_ps": 11, "percent_of_heat_capacity_that_carries_half_the_heat": 3.2}, "heat_carriers_along_the_best_direction": {"median_speed_km_per_s": 2.3, "median_lifetime_ps": 11, "percent_of_heat_capacity_that_carries_half_the_heat": 2.0}, "heat_carriers_along_the_worst_direction": {"median_speed_km_per_s": 1.4, "median_lifetime_ps": 10, "percent_of_heat_capacity_that_carries_half_the_heat": 0.82}, "frequency_below_which_heat_is_carried_cm-1": {"50%": 92, "90%": 147}, "percent_of_heat_by_frequency_cm-1": {"0 to 40": 20, "40 to 60": 9, "60 to 80": 13, "80 to 100": 15, "100 to 120": 18, "120 to 140": 13, "140 to 160": 4, "160 to 180": 2, "180 to 200": 2, "over 200": 4}, "percent_of_heat_by_branch": {"1": 14, "2": 22, "3": 20, "4": 11, "5": 13, "6": 10, "7 to 24": 10}, "modes_that_carry_the_most_heat": [{"branch": 3, "at": "q = (1/17, 0, 0)", "equivalent_wavevectors": 6, "frequency_cm-1": 36, "speed_km_per_s": 5.5, "lifetime_ps": 120, "percent_of_heat": 8.3}, {"branch": 2, "at": "q = (1/17, 0, 0)", "equivalent_wavevectors": 6, "frequency_cm-1": 22, "speed_km_per_s": 3.3, "lifetime_ps": 140, "percent_of_heat": 3.3}, {"branch": 3, "at": "q = (1/17, 0, 1/5)", "equivalent_wavevectors": 12, "frequency_cm-1": 41, "speed_km_per_s": 5.1, "lifetime_ps": 18, "percent_of_heat": 1.7}, {"branch": 5, "at": "q = (2/17, 1/17, 1/5)", "equivalent_wavevectors": 24, "frequency_cm-1": 92, "speed_km_per_s": 4.3, "lifetime_ps": 16, "percent_of_heat": 1.4}, {"branch": 2, "at": "q = (1/17, 0, 1/5)", "equivalent_wavevectors": 12, "frequency_cm-1": 25, "speed_km_per_s": 3.2, "lifetime_ps": 40, "percent_of_heat": 1.4}, {"branch": 5, "at": "q = (2/17, 0, 1/5)", "equivalent_wavevectors": 12, "frequency_cm-1": 73, "speed_km_per_s": 4.9, "lifetime_ps": 22, "percent_of_heat": 1.4}, {"branch": 3, "at": "q = (0, 0, 1/5)", "equivalent_wavevectors": 2, "frequency_cm-1": 24, "speed_km_per_s": 5.0, "lifetime_ps": 90, "percent_of_heat": 1.2}, {"branch": 1, "at": "q = (1/17, 0, 1/5)", "equivalent_wavevectors": 12, "frequency_cm-1": 25, "speed_km_per_s": 3.2, "lifetime_ps": 32, "percent_of_heat": 1.1}], "heat_capacity_weighted_anharmonic_linewidth_percent_of_frequency": 0.83, "cubic_forces_at_classical_thermal_displacements_percent_of_harmonic": 15, "four_phonon_percent_of_heat_carrying_phonons_scattering": 6, "tunnelling_percent_of_conductivity": 1}, "ground_state": {"method": "r²SCAN", "program": "dft", "energy_above_hull_meV_per_atom": 7, "magnetic_order": "none"}, "notes_on_the_results": {"notes": ["The conductivity would be 9% higher without four-phonon scattering, and 4% lower in the relaxation-time approximation.", "Our own correction for the longest sound waves, which phono3py's mesh samples poorly, gives 8% of the conductivity.", "By the fitted force constants, the lowest optical mode at Γ is 47 cm⁻¹, moving the atoms mostly perpendicular to c, with 47% of its kinetic energy on Nb, 38% on Se and 14% on S; and the lowest mode of the waves that double the cell, at A, is 31 cm⁻¹, moving the atoms mostly perpendicular to c, with 43% of its kinetic energy on Nb, 36% on Se and 14% on S. Under 40 cm⁻¹ the fit can be off by tens of cm⁻¹, and can hide a weak instability. A mode can be low because its atoms are heavy, so these shares needn't show which atom is held most loosely.", "A separate calculation of its harmonic spectrum, by frozen waves, found no imaginary mode at its own wavevectors.", "The remaining notes are on the crystal's structure and ground state.", "At its size, the gap in r²SCAN is typically 20 to 40% too narrow, by our tests, and can be under half the real one."]}, "run_times": {"this_property": ["Drawing of randomly displaced supercells: 1 s on 4 vCPUs (AMD EPYC).", "r²SCAN single point, 88 runs: from 8 s (32 atoms, 15 k-points) to 26 s (40 atoms, 20 k-points) on 16 vCPUs (Intel Xeon), summing to 20 min.", "r²SCAN single point, 24 runs (24 atoms): from 17 s (18 k-points) to 33 s (20 k-points) on 4 vCPUs (Intel Xeon), summing to 10 min.", "r²SCAN DFPT permittivity and Born charges with their ground state (8 atoms, 243 k-points, further k-points of its own for the field's response): 20 s on 16 vCPUs (Intel Xeon).", "phono3py and FourPhonon, phonon Boltzmann transport with three-phonon scattering and randomly sampled four-phonon processes, after a fit of force constants to given forces (8 atoms, 1,445 three-phonon q-points): 5.6 min on 16 vCPUs (AMD EPYC).", "Together these used 7.7 vCPU-hours."]}}